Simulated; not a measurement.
{"property": "how strain changes a hop's barrier", "host": "WC-type TaN", "formula": "TaN", "defect": "Ge on a site of Ta paired with a vacancy of Ta", "symbol": "Ge_Ta–v_Ta", "method": "Plane-wave PAW DFT, in a supercell of 96 sites with 5×5×4 k-points, Methfessel–Paxton smearing of 0.2 eV and the defect's own symmetry, at 0 K and without vibrations, dispersion or spin–orbit coupling. The starts are the lowest form and the highest saddle of the lowest path for long-range travel that a search with elastic bands had found in r²SCAN, without strain and with an older build. That path keeps the vacancy within 4.2 Å of the guest. PBEsol relaxed the atoms to 0.005 eV/Å without strain, and to 0.01 at each strain of the series. The saddle, to twice those forces, came from a minimum-mode search on 2×2×2 k-points that tested its curvature and order once but not its ends, and was mostly followed by relaxations across that mode and our own Newton steps along it. r²SCAN and RPBE each moved the atoms again, without strain. Each method has its own lattice and elastic constants, and its cutoff's middle is 510 eV in PBEsol, 570 eV in r²SCAN and 510 eV in RPBE. Each relaxed cell was searched for lower electronic states of that symmetry. A strained one starts from the unstrained structure and magnetic order, so another form may come lower under strain. Dipoles come from the stress less the perfect supercell's, averaged over the defect's own symmetry.", "known_error": "This kind missed its check against measurements. The main methods missed five measured migration volumes, all small and four of them in metals, by 93% of their mean size on average, and one in its sign. PBEsol came within 15% on average of ten activation volumes of diffusion in Cu, Ag, Au and Al, but those are mostly the vacancy's formation. Five interstitials' anisotropies at rest in bcc metals came within 4% on average, though four were measured only as one range. No compound or saddle's anisotropy was checked. The k-mesh suits the barrier and the migration volume, in which its error mostly cancels, but is coarse for each state's own relaxation volume and dipole. ", "definitions": "Strain and stress are positive in tension. The conventional cell's a lies along x and its b in the plane of x and y, and tensors are listed as xx, yy, zz, yz, xz and xy. The elastic dipole is minus the formation energy's slope in the strain, with the atoms' chemical potentials fixed. The relaxation volume is that energy's slope in the pressure, where 1 Å³ is 6.24 meV/GPa. It's the crystal's change of volume at a fixed number of sites. An atom's listed neighbours are only its nearest, and may leave out bonds that are over about a tenth longer. So these volumes and the series leave out the new site that a vacancy's atom may take elsewhere, which its formation volume and enthalpy would include. The barrier is the saddle's energy over the lowest form's, which needn't lie beside it, and leaves out the defect's formation. The migration dipole is the saddle's less the mean over the lowest form's orientations, and a positive migration volume means that pressure raises the barrier. Under biaxial strain the crystal is a film on the named plane with a free face, and under uniaxial stress a bar along the named direction with free sides, both by linear elasticity. Slopes are for the printed orientation under each equivalent plane or direction. The series takes at each sign the one that lowers the energy most, as if the defect could turn, and does so for the form and the saddle separately, so it gives the easiest copy of this hop, which needn't be enough for long-range travel. The barrier's slopes hold only while a strain splits the lowest form's orientations by less than kT.", "notes": ["In this host the slopes under biaxial strain or uniaxial stress may depend on the k-mesh. In three of eight repeats on a finer k-mesh in non-cubic metals, a single defect's slope under biaxial strain or uniaxial stress moved by 12 to 17%, while its volume held.", "Another form lay within 0.15 eV of the lowest, and could fall below it under strain.", "Without strain, one such path runs only within one plane, or any equivalent one, and the search found none as low that spreads further.", "At some strains the program doubted the state or energy of the saddle (unfinished_magnetic_search)."], "host_crystal": {"space_group": "P-6m2", "a_b_c_Å": {"PBEsol": [2.924, 2.924, 2.871], "r²SCAN": [2.936, 2.936, 2.885], "RPBE": [2.964, 2.964, 2.913]}, "volume_per_atom_Å3": {"PBEsol": 10.63, "r²SCAN": 10.77, "RPBE": 11.08}, "bulk_modulus_GPa": {"PBEsol": 359, "r²SCAN": 356, "RPBE": 319}, "elastic_constants_in_PBEsol_GPa": {"C11": 666, "C12": 216, "C13": 156, "C33": 852, "C44": 254, "C66": 225}}, "lowest_form": {"structure_in_PBEsol": {"point_group_within_0.04_Å": "3m", "in_words": "One Ge has 3 N at 2.06 Å, and lies 0.59 Å from a site of Ta, which in the perfect crystal has 6 neighbours at a mean 2.22 Å. A site of Ta, which in the perfect crystal has 6 neighbours at a mean 2.22 Å, is empty, with 6 N at 2.30 to 2.33 Å from its middle.", "nearest_atoms_Å": ["Ge 0.00 0.00 1.14", "N 0.00 1.84 0.23", "N 1.59 -0.92 0.23", "N -1.59 -0.92 0.23", "N 1.55 -0.90 -2.63", "N -1.55 -0.90 -2.63", "N 0.00 1.79 -2.63"]}, "change_in_the_cell's_moment_μB": {"PBEsol": 0.0, "r²SCAN": 1.1, "RPBE": 0.0}, "guest's_moment_μB": {"PBEsol": 0.0, "r²SCAN": 0.0, "RPBE": 0.0}, "Bader_charges_and_volumes_in_PBEsol": "Ge +0.95 e and 12.4 Å³; the perfect host's N -1.57 e and 9.6 Å³; the perfect host's Ta +1.57 e and 11.6 Å³", "elastic_dipole_eV": {"PBEsol": [-1.8, -1.8, -12.5, 0.0, 0.0, 0.0], "r²SCAN": [-2.2, -2.2, -11.6, 0.0, 0.0, 0.0], "RPBE": [0.4, 0.4, -11.4, 0.0, 0.0, 0.0]}, "relaxation_volume_Å3": {"PBEsol": -2.2, "r²SCAN": -2.2, "RPBE": -1.6}}, "saddle": {"structure_in_PBEsol": {"point_group_within_0.04_Å": "mm2", "in_words": "One Ge has 4 N at 2.26 Å and 2 N at 2.50 Å, and lies 0.20 Å from a site of Ta, which in the perfect crystal has 6 neighbours at a mean 2.22 Å. One Ta lies between the sites, with 2 N at 1.94 Å. A site of Ta, which in the perfect crystal has 6 neighbours at a mean 2.22 Å, is empty, with 6 N at 2.24 to 2.41 Å from its middle. A second has the same distances.", "nearest_atoms_Å": ["Ge -1.78 1.03 0.00", "Ta 0.62 -0.36 0.00", "N -0.19 0.11 -1.70", "N -0.19 0.11 1.70", "N 1.38 -2.41 -1.43", "N 1.38 -2.41 1.43", "N 2.78 0.01 -1.43", "N 2.78 0.01 1.43", "N -1.59 2.69 -1.52", "N -3.12 0.03 -1.52", "N -1.59 2.69 1.52", "N -3.12 0.03 1.52", "N -1.71 -2.49 -1.49", "N -1.71 -2.49 1.49", "N 1.30 2.73 -1.49", "N 1.30 2.73 1.49"]}, "change_in_the_cell's_moment_μB": {"PBEsol": 0.0, "r²SCAN": 1.8, "RPBE": 1.4}, "guest's_moment_μB": {"PBEsol": 0.0, "r²SCAN": 0.0, "RPBE": 0.0}, "Bader_charges_and_volumes_in_PBEsol": "Ge +0.56 e and 13.0 Å³; Ta +1.84 e and 13.8 Å³", "elastic_dipole_eV": {"PBEsol": [8.1, 3.8, -5.1, 0.0, 0.0, -3.7], "r²SCAN": [8.8, 4.8, -4.6, 0.0, 0.0, -3.4], "RPBE": [9.9, 6.4, -3.9, 0.0, 0.0, -3.0]}, "relaxation_volume_Å3": {"PBEsol": 1.2, "r²SCAN": 1.6, "RPBE": 2.3}}, "hop": {"largest_moves_between_its_ends": "Ta by (1.4, 2.4, 0.0) Å", "barrier_eV": {"PBEsol": 2.95, "r²SCAN": 2.94, "RPBE": 2.69}, "migration_dipole_eV": {"PBEsol": [9.9, 5.6, 7.4, 0.0, 0.0, -3.7], "r²SCAN": [11.0, 7.0, 7.0, 0.0, 0.0, -3.4], "RPBE": [9.6, 6.1, 7.5, 0.0, 0.0, -3.0]}, "migration_volume_Å3": {"PBEsol": 3.4, "r²SCAN": 3.8, "RPBE": 3.9}, "slopes_of_the_barrier": {"meV_per_%_of_biaxial_strain": {"(0 0 1)": {"PBEsol": -127, "r²SCAN": -155, "RPBE": -131}}, "meV_per_%_of_strain_under_uniaxial_stress": {"[1 0 0], [0 1 0]": {"PBEsol": -73, "r²SCAN": -81, "RPBE": -69}, "[1 1 0]": {"PBEsol": 11, "r²SCAN": -4, "RPBE": -1}}}, "classical_rates_with_an_assumed_prefactor_of_1e13_per_s": {"at_400_°C": {"log10_of_hops_per_s": {"PBEsol": -9.1, "r²SCAN": -9.0, "RPBE": -7.1}, "factor_at_1_GPa_of_pressure": {"PBEsol": 0.69, "r²SCAN": 0.67, "RPBE": 0.66}, "range_of_the_methods_in_decades": 2.0}}}, "agreement_of_the_methods": "Each of the defect's volumes and slopes has 3 methods. Of the 6 that aren't close to zero, they differ on the sign of 1 (the uniaxial slope for the barrier on [1 1 0]), and their range is a median 24% of the largest size.", "series_in_PBEsol": {"hydrostatic_pressure": {"volume_change_%": [-1.5, 0.0, 1.5], "pressure_GPa": [5.57, 0.0, -5.19], "lowest_form": {"mean_distance_from_Ge_to_its_3_nearest_N_Å": [2.036, 2.057, 2.081], "mean_distance_from_an_empty_site_of_Ta_to_its_neighbours_Å": [2.293, 2.312, 2.331]}, "saddle": {"mean_distance_from_Ge_to_its_6_nearest_N_Å": [2.321, 2.34, 2.359], "mean_distance_from_an_empty_site_of_Ta_to_its_neighbours_less_any_that_has_left_its_site_Å": [2.31, 2.328, 2.346]}, "barrier_eV": [3.063, 2.95, 2.834]}, "biaxial_strain_on_(0 0 1)": {"strain_%": [-2.0, -1.0, 0.0, 1.0, 2.0], "stress_GPa": [-17.87, -8.59, 0.0, 7.93, 15.24], "volume_change_per_unit_strain": 1.63, "lowest_form": {"mean_distance_from_Ge_to_its_3_nearest_N_Å": [1.995, 2.021, 2.057, 2.109, 2.199], "mean_distance_from_an_empty_site_of_Ta_to_its_neighbours_Å": [2.272, 2.291, 2.312, 2.336, 2.368]}, "saddle": {"mean_distance_from_Ge_to_its_6_nearest_N_Å": [2.311, 2.325, 2.34, 2.356, 2.374], "mean_distance_from_an_empty_site_of_Ta_to_its_neighbours_less_any_that_has_left_its_site_Å": [2.301, 2.315, 2.328, 2.34, 2.352]}, "barrier_eV": [3.156, 3.065, 2.95, 2.812, 2.659]}, "uniaxial_stress_along_[1 0 0]_unless_another_is_named": {"strain_%": [-1.0, 0.0, 1.0], "stress_GPa": [-6.01, 0.0, 5.63], "volume_change_per_unit_strain": 0.58, "lowest_form": {"mean_distance_from_Ge_to_its_3_nearest_N_Å": [2.041, 2.057, 2.071], "mean_distance_from_an_empty_site_of_Ta_to_its_neighbours_Å": [2.304, 2.312, 2.32]}, "saddle": {"direction": ["[1 1 0]", null, "[1 0 0]"], "mean_distance_from_Ge_to_its_6_nearest_N_Å": [2.333, 2.34, 2.345], "mean_distance_from_an_empty_site_of_Ta_to_its_neighbours_less_any_that_has_left_its_site_Å": [2.322, 2.328, 2.332]}, "barrier_eV": [2.935, 2.95, 2.878]}}, "run_times": ["PBEsol relaxation and search for lower states of the perfect supercell, in the DFT code (96 atoms): 102 s on 32 vCPUs (AMD EPYC).", "PBEsol relaxation and search for lower states, in the DFT code (95 atoms): 665 s on 32 vCPUs (Intel Xeon).", "PBEsol relaxations and searches for lower states under strain of the perfect supercell, in the DFT code, 4 runs (96 atoms): 244 to 981 s each on 32 vCPUs (AMD EPYC, Intel Xeon).", "PBEsol relaxations and searches for lower states under strain, in the DFT code, 3 runs (95 atoms): 1,862 to 4,604 s each on 32 vCPUs (Intel Xeon).", "PBEsol saddle search, in the DFT code (95 atoms): 803 s on 32 vCPUs (Intel Xeon).", "PBEsol saddle search and search for lower states, in the DFT code (95 atoms): 2,250 s on 32 vCPUs (AMD EPYC).", "PBEsol saddle searches and searches for lower states under strain, in the DFT code, 3 runs (95 atoms): 4,186 to 21,588 s each on 32 vCPUs (Intel Xeon).", "r²SCAN relaxation and search for lower states of the perfect supercell, in the DFT code (96 atoms): 177 s on 32 vCPUs (AMD EPYC).", "r²SCAN relaxation and search for lower states, in the DFT code (95 atoms): 1,130 s on 32 vCPUs (AMD EPYC).", "r²SCAN saddle search and search for lower states, in the DFT code (95 atoms): 2,171 s on 32 vCPUs (AMD EPYC).", "RPBE relaxation and search for lower states of the perfect supercell, in the DFT code (96 atoms): 99 s on 32 vCPUs (AMD EPYC).", "RPBE relaxation and search for lower states, in the DFT code (95 atoms): 1,671 s on 32 vCPUs (Intel Xeon).", "RPBE saddle search and search for lower states, in the DFT code (95 atoms): 1,730 s on 32 vCPUs (AMD EPYC)."]}